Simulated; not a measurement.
{"formula": "K2Zn2(SO4)3", "space_group": "P2_13", "property": "band gap under pressure", "method": {"name": "r²SCAN, from cells of slightly less and more volume with the shape and atoms relaxed, at 0 K", "program": "dft", "known_error": "In our tests of r²SCAN on nine mostly stiff crystals without moments, the gap's dE/d ln V was on average 1.0 eV from the measured one and its dE/dP 7 meV per GPa, though a soft crystal's error per GPa can be many times that."}, "notes": ["The remaining notes are on the crystal's structure and ground state.", "The gap in r²SCAN is typically 20 to 30% too narrow, by our tests."], "values": {"gap_slope_with_pressure_meV_per_GPa": 107, "gap_slope_with_log_volume_eV": -6.57, "least_direct_gap_slope_with_log_volume_eV": -7.01, "hydrostatic_bulk_modulus_GPa": 61.7}, "structure": {"cell": {"a": 9.919}, "sites": [["K", "4a", 0.0502, 0.0502, 0.0502], ["K", "4a", 0.8153, 0.8153, 0.8153], ["Zn", "4a", 0.3354, 0.3354, 0.3354], ["Zn", "4a", 0.592, 0.592, 0.592], ["S", "12b", 0.0194, 0.2188, 0.3769], ["O", "12b", 0.0002, 0.5779, 0.1701], ["O", "12b", 0.0036, 0.5559, 0.7567], ["O", "12b", 0.0367, 0.8109, 0.2255], ["O", "12b", 0.0967, 0.8373, 0.7444]], "relaxed_in": "r²SCAN", "starting_structure": "a calculated one from the Materials Project"}, "ground_state": {"method": "r²SCAN", "program": "dft", "energy_above_hull_meV_per_atom": 1, "band_gap_eV": 5.54, "magnetic_order": "none"}, "notes_on_the_results": {"notes": ["With 2% less and more volume (steps of 0.02 in ln V), and the shape and atoms relaxed, the pressure changes by +1.28 and −1.18 GPa, which is a bulk modulus of 61.7 GPa.", "The r²SCAN gap changes by +125 meV when squeezed and by −137 meV when stretched, so dE/d ln V is −6.57 eV and dE/dP is 106.6 meV per GPa.", "The least direct gap changes by +134 meV when squeezed and by −146 meV when stretched, so its dE/d ln V is −7.01 eV and its dE/dP is 113.7 meV per GPa."]}, "run_times": {"this_property": ["r²SCAN relaxation in a fixed cell, 3 runs (76 atoms, 54 k-points): from 74 s (2 steps) to 2.0 min (6 steps) on 16 vCPUs (Intel Xeon), summing to 4.6 min.", "r²SCAN single point with band energies, 3 runs (76 atoms, 3×3×3 k-mesh, bands at 25 k-points): 77 to 82 s each on 16 vCPUs (Intel Xeon), summing to 3.9 min.", "Together these used 2.3 vCPU-hours."]}}